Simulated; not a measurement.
{"formula": "Mg2Sb", "space_group": "C2/m", "property": "relaxed structure and formation energy", "method": {"name": "r²SCAN", "program": "dft", "known_error": "On compounds other than oxides and halides in our tests, it missed measured formation enthalpies by 0.06 eV per atom and volumes by 1.6% on average. Its competing phases and elements may have used any of our builds. Put on one zero, their energies agreed within 0.13 meV per atom in nine of ten, but about one magnetic run in fifty ended in another state."}, "notes": ["The values with spin–orbit coupling rest on a further run, with no atom moved. All the others leave it out.", "The hull is built from a list of measured and predicted phases of these elements, in the same method. Most of those were relaxed by a learned potential and then loosely by DFT, which in a few left the potential's cell as it was.", "The states at the Fermi level are averaged over about 0.1 eV.", "A label such as Mg1 counts that element's sites, in the structure's order.", "The formation energy is relative to hcp Mg and rhombohedral Sb."], "values": {"formation_energy_eV_per_atom": -0.291, "energy_above_hull_meV_per_atom": 140, "cohesive_energy_eV_per_atom": 2.28, "band_gap_eV": 0.0, "states_at_fermi_level_per_eV_per_atom": 0.31, "unenhanced_sommerfeld_coefficient_mJ_per_K2_per_mol_of_atoms": 0.73, "density_g_per_cm3": 3.95, "volume_Å3_per_atom": 23.88, "magnetic_order": "none", "formation_energy_with_spin_orbit_eV_per_atom": -0.29, "band_gap_with_spin_orbit_eV": 0.0, "states_at_fermi_level_with_spin_orbit_per_eV_per_atom": 0.31, "dimensions_of_bonding": 3, "is_polar": false, "nearest_neighbours_Å": {"Mg–Sb": 2.91}, "neighbours": {"Mg1": "4 Sb (2 at 2.91 and 2 at 3.03 Å) and 8 Mg at 3.05 to 3.36 Å", "Mg2": "5 Sb at 2.93 to 3.22 Å and 5 Mg (2 at 3.22, 2 at 3.36 and 1 at 3.55 Å)", "Sb": "9 Mg at 2.91 to 3.22 Å"}, "lowest_mixture_of_other_formulas": [{"formula": "Mg3Sb2", "space_group": "Ia-3", "share_of_atoms": 0.833, "formation_energy_eV_per_atom": -0.517, "structure_is_from": "the Materials Project"}, {"formula": "Mg", "share_of_atoms": 0.167}], "energy_above_that_mixture_meV_per_atom": 140}, "structure": {"cell": {"a": 6.273, "b": 6.281, "c": 7.313, "beta": 95.92}, "sites": [["Mg", "4g", 0, 0.2431, 0], ["Mg", "4i", 0.2739, 0, 0.333], ["Sb", "4i", 0.2424, 0, 0.7295]], "relaxed_in": "r²SCAN", "before_relaxation": {"source": "a calculated one from the Alexandria database", "space_group": "C2/m", "cell": {"a": 6.316, "b": 6.257, "c": 7.516, "beta": 98.72}, "sites": [["Mg", "4g", 0, 0.2422, 0], ["Mg", "4i", 0.2854, 0, 0.3365], ["Sb", "4i", 0.2324, 0, 0.7265]]}}, "notes_on_the_results": {"notes": ["DFT reaches this structure both by itself and after a learned potential has taken the relaxation's first steps. No distortion of lower symmetry was looked for, except any that an order of spins or orbitals brings, so the crystal may be unstable against one.", "Another structure of this formula, one built by analogy in space group I4/mmm, lies 64 meV per atom below the crystal. That structure has a formation energy of −0.355 eV per atom and 23.3 Å³ per atom, and is listed with 6 atoms in its primitive cell. On its own mesh of k-points, that structure's gap is zero in r²SCAN.", "The Mg₃Sb₂ in the mixture lies 21 meV per atom below its usual form, which is in space group P-3m1 (COD 1539534).", "No moments survive from a start with parallel spins."]}, "run_times": {"relaxation_and_ground_state": ["The learned potential PET-MAD, first guess at the structure, which DFT may not use (6 atoms): 14 s on 4 vCPUs (AMD EPYC).", "r²SCAN single point, 5 runs (6 atoms): from 10 s (256 k-points, light settings) to 28 s (75 k-points, spin-polarised) on 4 vCPUs (Intel Xeon), summing to 99 s.", "r²SCAN relaxation (6 atoms, 300 k-points, 7 steps): 18 s on 16 vCPUs (Intel Xeon).", "r²SCAN relaxation (6 atoms, 108 k-points, 4 steps): 11 s on 4 vCPUs (Intel Xeon).", "r²SCAN single point with band energies (6 atoms, 324 k-points, bands at 458 k-points): 9 s on 16 vCPUs (Intel Xeon).", "r²SCAN single point with density of states (6 atoms, 147 k-points, 1,176-point k-mesh for the density of states): 7 s on 16 vCPUs (Intel Xeon).", "r²SCAN+SOC single point with density of states (6 atoms, 147 k-points, 1,176-point k-mesh for the density of states): 20 s on 16 vCPUs (Intel Xeon).", "Together these used 23 vCPU-minutes."]}}